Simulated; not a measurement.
{"what": "The least recoil energy that knocks Br off a surface, as in sputtering and in the ion step of plasma atomic layer etching", "surface": "bare Ge(100), with buckled dimers (p(2×2)), then modified (added HBr: 1 in the cell, or 0.8 per nm²)", "kick": "It's given to the Br atom, along the outward normal.", "series": "Other records change the material, its ending, the modifier, its coverage, the kicked atoms or the angle.", "method": "Born–Oppenheimer molecular dynamics in plane-wave PAW DFT, with r²SCAN in VASP, a cutoff of 400 eV and no dipole correction. It has a shifted 2×2 mesh, Gaussian smearing of 0.08 eV, whose free energy it follows, and the PAW files Br, Ge and H.", "search": "The kicked atoms are given one common velocity, and the rest start still, at 0 K. Velocity Verlet moves them on VASP's forces, with no thermostat and a time step that keeps each move under about 0.1 Å. As bonds stretch, the electrons are solved again from spin-polarised starts, and a lower state is taken. A trial near the threshold then goes back to about where that state became the lower. The energy that it still gains is added to the outward motion of the kicked atoms and their ligands. A trial ends once the leading atom has turned back, or has come clear, with whatever it carries, by 2.5 Å more than the covalent radii's sum and at least 4 Å, or by 0.8 Å less once it's over the whole slab and pulled by under 0.2 eV/Å. One that does neither in 1.6 ps or 700 steps, or that nears the slab's next image, counts as not leaving. One that is clear counts as leaving if it has energy to spare. That is its kinetic energy along the normal, less the binding that remains and the numerical drift of the total energy, of which a hot molecule, or one with atoms that weren't kicked, is charged only its rise's share. The binding comes from the slab and the fragment calculated apart, each neutral and as it stands. Kicks are tried until one that takes it off and one that doesn't lie within 6%. That assumes that a stronger kick never does less, which can fail where the atom runs into others or can take them with it. Where that seemed likely, a weaker kick was tried too.", "limits": "This is one site and one direction, and counts only the first flight. What leaves is taken to be neutral, and the electrons stay in their lowest state that was found. Their total spin is free to change, which a real flight may be too quick for, and would then cost more. There are no vibrations, which would spread the threshold, and no spin–orbit coupling, which would lower it for a heavy open-shell atom. It isn't the ion energy at which sputtering begins, since an ion passes on only part of its energy, and that has to be turned outwards.", "check_against_measurements": "Three thresholds in r²SCAN were checked against electron-beam damage. A threshold's largest part is the energy to free an atom, which was checked by 24 elements' cohesive energies, without zero-point or spin–orbit terms. In r²SCAN those are a mean of 0.36 eV (6%) off, and the differences between elements 0.51 eV (25%), of which 94% have the right sign. The three thresholds meet the marks that were set beforehand, but those differences miss theirs, of 20%, so a comparison between elemental solids is rough. Its bonds to other elements weren't checked.", "slab": "BrGe₅₆H₁₇, over 128 Å². The slab was cut from the bulk crystal, with 7 atomic layers and an H-capped back. The lowest 2 layers and their H are held. Of the surface before its modification: The p(2×2) buckling stands in for the real face's closely related c(4×2). The modified layer is the lowest, in r²SCAN+rVV10 in our DFT code, of those that learned potentials proposed after 4,807 trial structures. A plasma leaves a layer that is less ordered, and often thicker. Its lattice is r²SCAN+rVV10's, from our DFT code. Its free atoms were relaxed in r²SCAN in VASP, to a largest force of 0.04 eV/Å.", "threshold_in_r²SCAN": {"eV": 3.76, "between_eV": [3.639, 3.839], "found": "where the spare energy vanishes, by interpolation", "the_Br_leaves_just_above_it_as": "Br", "ratio_to_the_frozen_removal_energy": 1.13}, "the_kicked_atoms": {"about": "In r²SCAN, before the kick. Bonds are judged by distance, up to 1.25 times the covalent radii's sum, but none is counted between a compound's cations, and only one for an H on a non-metal. Bader's charges scatter by about 0.1 e between like atoms, and divide a bond between the host's own atoms unreliably.", "kicked_mass_Da": 79.9, "depth_of_the_Br_under_the_highest_atom_Å": 0.0, "bonds_to_the_rest_Å": {"Br–Ge": [2.36]}, "Bader_charges_e": {"the_kicked_Br": -0.48, "mean_of_the_atoms_that_hold_it": {"Ge": 0.33}}, "the_slab's_gap_on_these_k_points_eV": 0.59}, "frozen_removal_energy": {"about": "The energy to take the kicked atoms far away with every atom frozen, theirs and the slab's, as single points on the r²SCAN structure. The slab and the free atoms are each neutral, and each the lowest that a few starting spins led to. The other methods start from r²SCAN's electronic states, and only rVV10 has long-range dispersion. Nothing relaxes, so it's more than a desorption energy.", "eV": {"r²SCAN": 3.32, "r²SCAN+rVV10": 3.42, "PBEsol": 3.47, "RPBE": 2.99, "HSE06": 3.27}, "the_methods": "agree that it costs energy", "spread_eV": 0.48, "spread_%_of_r²SCAN's": 14.4, "moments_in_r²SCAN_μB": {"free Br": 1, "the slab that is left": 1.0}}, "trials_in_r²SCAN": [{"kick_eV": 3.639, "outcome": "Br comes clear, but would fall back", "after_fs": 183, "steps_calculated": 94, "highest_rise_Å": 2.91, "kinetic_energy_along_the_normal_eV": 0.3, "binding_that_remains_eV": 0.46, "spare_eV": -0.16, "gained_by_changes_of_spin_state_eV": 0.04, "drift_of_the_total_energy_%_of_the_kick": -0.2}, {"kick_eV": 3.839, "outcome": "Br leaves", "after_fs": 161, "steps_calculated": 82, "highest_rise_Å": 2.93, "kinetic_energy_along_the_normal_eV": 0.55, "binding_that_remains_eV": 0.45, "spare_eV": 0.1, "gained_by_changes_of_spin_state_eV": 0.04, "drift_of_the_total_energy_%_of_the_kick": -0.2}, {"kick_eV": 4.947, "outcome": "Br leaves", "after_fs": 115, "steps_calculated": 57, "highest_rise_Å": 2.96, "kinetic_energy_along_the_normal_eV": 1.78, "binding_that_remains_eV": 0.42, "spare_eV": 1.37, "gained_by_changes_of_spin_state_eV": 0.04, "drift_of_the_total_energy_%_of_the_kick": -0.1}], "the_slowest_flight_that_left": {"about": "In r²SCAN, after the kick of 3.839 eV. The rise, the kinetic energy and the pull are along the normal, for the centre of mass of the kicked atoms with any ligands that hung on them, less any that have broken away. Their moment is that within the PAW spheres, which hold only part of it.", "columns": ["fs", "rise_Å", "kinetic_energy_eV", "the_cell's_potential_energy_eV", "pull_back_eV_per_Å", "moment_μB"], "rows": [[18.39, 0.54, 3.13, 0.68, 1.87, 0.0], [38.19, 1.04, 2.23, 1.49, 1.67, 0.0], [60.19, 1.5, 1.53, 2.11, 1.33, 0.0], [90.99, 2.03, 0.93, 2.7, 0.95, 0.0], [126.19, 2.51, 0.66, 2.96, 0.39, 0.37]], "hardest_pull_eV_per_Å": 1.87, "at_a_rise_of_Å": 0.66, "as_Br_comes_clear": {"angle_from_the_normal_deg": 18, "kinetic_energy_of_its_sideways_motion_eV": 0.06, "kinetic_energy_of_the_slab_eV": 0.14, "largest_move_of_an_atom_of_the_slab_Å": 0.47}}, "least_energy_of_a_particle_that_could_give_the_kick": {"about": "By the kinematics of one elastic head-on collision, from the r²SCAN threshold. They hold only for one direct hit from behind the atom, as by an electron that has crossed a thin foil, and aren't thresholds for a plasma's ions.", "an_ion_eV": {"He": 20.7, "Ne": 5.84, "Ar": 4.23, "Kr": 3.76, "Xe": 4.0}, "an_electron_keV": 122.0}, "tests_of_the_method": {"The frozen removal energy in r²SCAN on a Γ-centred 3×3 mesh": {"eV": 3.32, "difference_eV": 0.0, "difference_%": 0.1}}, "structure": {"about": "In Å, with atoms counted from 0.", "cell": [[11.313, 0.0, 0.0], [0.0, 11.313, 0.0], [0.0, 0.0, 25.4]], "symbols": ["Ge", "Ge", "Ge", "Ge", "Ge", "Ge", "Ge", "Ge", "Ge", "Ge", "Ge", "Ge", "Ge", "Ge", "Ge", "Ge", "H", "H", "H", "H", "H", "H", "H", "H", "H", "H", "H", "H", "H", "H", "H", "H", "Ge", "Ge", "Ge", "Ge", "Ge", "Ge", "Ge", "Ge", "Ge", "Ge", "Ge", "Ge", "Ge", "Ge", "Ge", "Ge", "Ge", "Ge", "Ge", "Ge", "Ge", "Ge", "Ge", "Ge", "Ge", "Ge", "Ge", "Ge", "Ge", "Ge", "Ge", "Ge", "Ge", "Ge", "Ge", "Ge", "Ge", "Ge", "Ge", "Ge", "H", "Br"], "positions": [[8.485, 5.657, 2.938], [0.0, 8.485, 2.938], [8.485, 0.0, 2.938], [0.0, 2.828, 2.938], [2.828, 5.657, 2.938], [5.657, 8.485, 2.938], [2.828, 0.0, 2.938], [5.657, 2.828, 2.938], [9.899, 4.243, 4.352], [1.414, 7.071, 4.352], [9.899, 9.899, 4.352], [1.414, 1.414, 4.352], [4.243, 4.243, 4.352], [7.071, 7.071, 4.352], [4.243, 9.899, 4.352], [7.071, 1.414, 4.352], [7.63, 4.815, 2.007], [9.34, 6.498, 2.007], [0.842, 9.34, 2.007], [10.472, 7.63, 2.007], [7.648, 10.459, 2.0], [9.322, 0.855, 2.0], [10.459, 1.992, 2.0], [0.855, 3.665, 2.0], [1.992, 4.802, 2.0], [3.665, 6.511, 2.0], [4.802, 7.648, 2.0], [6.511, 9.322, 2.0], [1.974, 10.472, 2.007], [3.683, 0.842, 2.007], [4.815, 1.974, 2.007], [6.498, 3.683, 2.007], [0.036, 5.621, 5.757], [2.845, 8.472, 5.756], [11.276, 0.038, 5.758], [2.818, 2.839, 5.767], [5.619, 5.694, 5.758], [8.466, 8.504, 5.761], [5.699, 11.271, 5.762], [8.498, 2.811, 5.756], [1.426, 4.23, 7.262], [4.231, 7.093, 7.259], [1.402, 9.914, 7.08], [4.267, 1.393, 7.095], [7.057, 4.256, 7.08], [9.913, 7.057, 7.081], [7.085, 9.885, 7.276], [9.877, 1.426, 7.259], [2.841, 5.651, 8.713], [5.654, 8.477, 8.736], [2.82, 0.001, 8.488], [5.658, 2.838, 8.489], [8.455, 5.678, 8.457], [11.293, 8.515, 8.457], [8.493, 0.002, 8.736], [0.005, 2.815, 8.713], [4.392, 4.28, 10.09], [7.053, 6.908, 10.057], [4.283, 10.056, 10.088], [6.913, 1.372, 10.089], [9.847, 4.321, 10.015], [1.333, 7.121, 10.016], [10.062, 9.917, 10.057], [1.376, 1.265, 10.089], [6.066, 5.271, 11.718], [8.954, 8.015, 11.172], [5.218, 0.438, 11.714], [7.712, 3.53, 10.894], [10.73, 6.237, 11.277], [2.126, 9.257, 10.894], [0.386, 10.904, 11.717], [3.521, 2.136, 10.87], [11.109, 5.859, 12.725], [8.405, 8.565, 13.401]], "held_atoms": [0, 1, 2, 3, 4, 5, 6, 7, 8, 9, 10, 11, 12, 13, 14, 15, 16, 17, 18, 19, 20, 21, 22, 23, 24, 25, 26, 27, 28, 29, 30, 31], "kicked_atoms": [73], "direction_of_the_kick": [0, 0, 1], "moves_of_over_0.2_Å_by_the_end_of_the_trial_at_3.839_eV": {"Ge 57": [0.09, 0.11, 0.23], "Ge 62": [-0.11, -0.09, 0.23], "Ge 65": [-0.02, 0.01, 0.47], "Ge 68": [-0.01, 0.01, 0.21], "H 72": [0.11, -0.11, 0.13], "Br 73": [0.3, -0.3, 2.93]}}, "run_times": ["r²SCAN relaxation in VASP (74 atoms): 342 s on 32 vCPUs (AMD EPYC).", "single point in VASP (r²SCAN), 7 runs (73 to 74 atoms): 67 to 521 s each on 32 vCPUs (AMD EPYC, Intel Xeon).", "single points of a free atom or molecule in VASP, in several spin states (r²SCAN) (1 atoms): 54 s on 16 vCPUs (AMD EPYC).", "a leg of a r²SCAN trajectory in VASP, 3 runs (74 atoms): 4,049 to 4,478 s each on 32 vCPUs (AMD EPYC, Intel Xeon).", "single points in VASP (r²SCAN, r²SCAN+rVV10, PBEsol, RPBE), 2 runs (73 to 74 atoms): 136 to 354 s each on 32 vCPUs (AMD EPYC).", "single points of a free atom or molecule in VASP, in several spin states (r²SCAN, r²SCAN+rVV10, PBEsol, RPBE) (1 atoms): 83 s on 16 vCPUs (AMD EPYC).", "r²SCAN single point in VASP, with Bader's charges by critic2 (74 atoms): 110 s on 32 vCPUs (AMD EPYC).", "single points in VASP (r²SCAN, HSE06), 2 runs (73 to 74 atoms): 593 to 1,183 s each on 32 vCPUs (AMD EPYC, Intel Xeon).", "single points of a free atom or molecule in VASP, in several spin states (r²SCAN, HSE06) (1 atoms): 62 s on 16 vCPUs (Intel Xeon)."]}